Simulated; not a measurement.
{"formula": "C17H19ClN2O", "space_group": "P-1", "property": "effective masses", "method": {"name": "r²SCAN+rVV10 without spin–orbit coupling or phonons, as the bare bands' conductivity masses, averaged over each edge's carriers at 300 K", "program": "The DFT code and BoltzTraP2 26.3.1"}, "notes": ["A carrier's mass is the harmonic mean over directions.", "The distance to the next band is the least at one k-point, among the states within 0.1 eV of the edge.", "A density-of-states mass gives the effective density of states at 300 K, and can lie under the conductivity mass where a band isn't parabolic.", "Values are capped at 50 mₑ. A heavier mass is only rough, and the interpolation's noise can make it far too light.", "Coordinates of k are in the reciprocal axes of the conventional cell."], "caution": "The crystal's structure or ground state is in some doubt; see the notes after the results.", "values": {"electron_mass_mₑ": 11, "electron_masses_by_direction_mₑ": {"along a": 4.2, "at 4° from the normal to the ac plane": 31, "at 4° from the normal to the ab plane": "over 50"}, "electron_density_of_states_mass_mₑ": 7.3, "effective_density_of_conduction_states_at_300_K_per_cm3": 5e+20, "conduction_bottom_at": "zone-boundary point k = (0.5, −0.5, 0)", "distance_to_the_next_conduction_band_eV": 0.16, "hole_mass_mₑ": 32, "hole_masses_by_direction_mₑ": {"at 13° from the normal to the ac plane": 17, "at 21° from the normal to the bc plane": 38, "at 8° from c": "over 50"}, "hole_density_of_states_mass_mₑ": 11, "effective_density_of_valence_states_at_300_K_per_cm3": 9.8e+20, "valence_top_at": "zone-boundary point k = (−0.5, 0.5, 0.5)", "distance_to_the_next_valence_band_eV": 0.1}, "structure": {"cell": {"a": 6.848, "b": 9.167, "c": 12.255, "alpha": 95.59, "beta": 106.62, "gamma": 94.97}, "sites": [["C", "2i", 0.0221, 0.3034, 0.4913], ["C", "2i", 0.0173, 0.2521, 0.8405], ["C", "2i", 0.0356, 0.7025, 0.271], ["C", "2i", 0.0369, 0.8945, 0.1453], ["C", "2i", 0.1317, 0.8081, 0.3679], ["C", "2i", 0.14, 0.9972, 0.238], ["C", "2i", 0.1764, 0.7659, 0.4896], ["C", "2i", 0.1815, 0.951, 0.3475], ["C", "2i", 0.211, 0.1519, 0.2243], ["C", "2i", 0.2591, 0.9009, 0.5804], ["C", "2i", 0.2997, 0.5652, 0.0267], ["C", "2i", 0.3381, 0.657, 0.5089], ["C", "2i", 0.3595, 0.5184, 0.1355], ["C", "2i", 0.3649, 0.711, 0.0159], ["C", "2i", 0.4782, 0.6146, 0.2297], ["C", "2i", 0.4607, 0.2405, 0.7827], ["C", "2i", 0.483, 0.808, 0.1101], ["H", "2i", -0.0059, 0.9228, 0.0585], ["H", "2i", 0.0112, 0.6658, 0.5955], ["H", "2i", 0.088, 0.4886, 0.7973], ["H", "2i", 0.0908, 0.4017, 0.5518], ["H", "2i", 0.1341, 0.2238, 0.5006], ["H", "2i", 0.144, 0.1763, 0.137], ["H", "2i", 0.1506, 0.9829, 0.5715], ["H", "2i", 0.1711, 0.2335, 0.2831], ["H", "2i", 0.2561, 0.0337, 0.4204], ["H", "2i", 0.2871, 0.5568, 0.4478], ["H", "2i", 0.2814, 0.8661, 0.6655], ["H", "2i", 0.3099, 0.4056, 0.1434], ["H", "2i", 0.378, 0.1683, 0.2429], ["H", "2i", 0.3683, 0.6266, 0.5958], ["H", "2i", 0.4066, 0.954, 0.578], ["H", "2i", 0.3676, 0.1651, 0.7091], ["H", "2i", 0.4826, 0.7082, 0.5004], ["H", "2i", 0.4689, 0.0801, 0.9009], ["H", "2i", 0.4768, 0.4227, 0.6865], ["O", "2i", 0.0093, 0.4382, 0.7167], ["N", "2i", 0.1281, 0.342, 0.9398], ["N", "2i", 0.1798, 0.4749, 0.9278], ["Cl", "2i", 0.2969, 0.773, 0.8822]], "relaxed_in": "r²SCAN+rVV10", "starting_structure": "a measured one from the Crystallography Open Database"}, "ground_state": {"method": "r²SCAN+rVV10", "program": "dft", "energy_above_hull_meV_per_atom": 214, "magnetic_order": "none"}, "notes_on_the_results": {"notes": ["Electrons, whose edge lies at the zone-boundary point k = (0.5, −0.5, 0): 4.25 mₑ along a, 31.2 at 4° from the normal to the ac plane and 320 at 4° from the normal to the ab plane, with a harmonic mean of 11.1. Their density-of-states mass, with all bands and valleys, is 7.31 mₑ. At the edge's own wavevector, the next band lies 0.29 eV higher. Among the states within 0.1 eV of the edge, that vertical distance falls to about 0.16 eV.", "The valence band comes within 0.02 eV of its top at the zone-boundary point k = (0.5, −0.5, 0) too.", "Holes, whose edge lies at the zone-boundary point k = (−0.5, 0.5, 0.5): 17.3 mₑ at 13° from the normal to the ac plane, 37.8 at 21° from the normal to the bc plane and 110 at 8° from c, with a harmonic mean of 32.2. Their band comes within 0.02 eV of that edge at the zone-boundary point k = (0.5, −0.5, 0), where the gap counts as direct. Their density-of-states mass, with all bands and valleys, is 11.5 mₑ. At the edge's own wavevector, the next band lies 0.20 eV lower. Among the states within 0.1 eV of the edge, that vertical distance falls to about 0.10 eV.", "The remaining notes are on the crystal's structure and ground state.", "Its volume ends 8% smaller than in the measured structure from which it began. The calculation leaves out thermal and zero-point expansion.", "In our tests on crystals of molecules, so narrow a gap in r²SCAN+rVV10 was typically 25 to 40% narrower than HSE06's, which may itself be too narrow."], "on_the_method": {"known_error": "We have no test on crystals of molecules or on bands as narrow as its electrons' and holes', whose masses depend strongly on the functional, and whose real carriers often hop as small polarons."}}, "run_times": {"this_property": ["r²SCAN+rVV10 single point with band energies, 4 runs (80 atoms, 18 k-points): from 50 s (bands at 38 k-points) to 3.2 min (bands at 320 k-points) on 16 vCPUs (Intel Xeon), summing to 8.6 min.", "BoltzTraP2, band interpolation and Boltzmann transport (80 atoms, 6 bands, 223 irreducible k-points): 3 s on 4 vCPUs (AMD EPYC).", "Together these used 2.3 vCPU-hours."]}}